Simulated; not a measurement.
{"formula": "LiCrS2", "space_group": "P-3m1", "property": "dielectric response", "method": {"name": "r²SCAN finite displacements for the vibrations and the Born charges, by forces and Berry phases, and PBEsol+U (U = 2.8 eV on Cr) perturbation theory for the electronic permittivity, at 0 K, in its magnetic order and averaged over that order's domains", "program": "dft", "known_error": "In our tests on magnetic insulators, nearly all with a U, PBEsol's electronic permittivity on its own structures was typically 17% above the measured one (17 crystals, whose mean errors ran from 5 to 40%), and in CrN, where it stood in as it does here, both permittivities were about 35% above those of one measured film."}, "notes": ["The indices and the reflectance, at normal incidence, hold well below the gap and above the vibrations, and the polarisability is by Clausius and Mossotti's relation. A single permittivity is a mean over directions, and the single index and the reflectance follow from the mean electronic permittivity. The principal indices are listed lowest first, and the birefringence is their spread.", "Tensors have x along a and y in the plane of a and b, and a Born tensor is that of the atom at its site's listed position, with a row for each direction of the field.", "The listed frequencies are harmonic, at Γ and transverse, with each degenerate set given once. Stability away from Γ wasn't calculated.", "The remaining notes are on the crystal's structure and ground state.", "r²SCAN can choose the wrong magnetic order, or give one to a crystal that really has none."], "caution": "Some of these results are doubtful; see the notes after them.", "values": {"static_permittivity": 14.3, "electronic_permittivity": 8.64, "ionic_permittivity": 5.66, "refractive_index": 2.94, "principal_refractive_indices": [2.541, 3.119, 3.119], "birefringence": 0.577, "reflectance_below_the_gap": 0.242, "electronic_polarisability_Å3_per_formula_unit": 10.8, "static_permittivity_tensor": [[15.2, 0, 0], [0, 15.2, 0], [0, 0, 12.5]], "electronic_permittivity_tensor": [[9.73, 0, 0], [0, 9.73, 0], [0, 0, 6.46]], "born_charges_e": [{"site": "Li", "mean": 1.37, "tensor": [[1.07, 0, 0], [0, 1.07, 0], [0, 0, 1.98]]}, {"site": "Cr", "mean": 2.26, "tensor": [[2.97, 0, 0], [0, 2.97, 0], [0, 0, 0.84]]}, {"site": "S", "mean": -1.82, "tensor": [[-2.02, 0, 0], [0, -2.02, 0], [0, 0, -1.41]]}], "infrared_active_frequencies_cm-1": [191, 298, 317, 382], "permittivity_that_each_adds": [0.92, 1.97, 2.72, 0.05], "other_optical_frequencies_cm-1": [259, 319], "highest_polar_longitudinal_frequency_cm-1": 424}, "structure": {"cell": {"a": 3.479, "c": 6.01}, "sites": [["Li", "1a", 0, 0, 0], ["Cr", "1b", 0, 0, 0.5], ["S", "2d", "1/3", "2/3", 0.2762]], "relaxed_in": "r²SCAN", "starting_structure": "a measured one from the Crystallography Open Database"}, "ground_state": {"method": "r²SCAN", "program": "dft", "energy_above_hull_meV_per_atom": 0, "magnetic_order": "antiferromagnetic"}, "notes_on_the_results": {"notes": ["Those differ slightly, which adds to the error of any difference between the runs, and can by itself fail a check.", "Perturbation theory here doesn't take r²SCAN with spin, so the electronic permittivity is PBEsol+U's, on the same structure. HSE06 gave no electronic permittivity. The response to a field didn't converge with the k-points of our usual mesh, and no finer one was run. So PBEsol stood in for HSE06, with a U of 2.8 eV on Cr. In our tests PBEsol+U's value was 8 to 34% above HSE06's in seven magnets, and 81% in one with a narrow gap, so it doesn't compare well with another crystal's in HSE06.", "Of the 5.66 that the ions add to the mean permittivity, 2.72 comes from the vibration at 317 cm⁻¹ (kinetic energy 48% S and 47% Cr), 1.97 from that at 298 cm⁻¹ (64% Li and 27% S) and 0.92 from that at 191 cm⁻¹ (89% Li and 11% Cr). The polar vibrations' mean frequency, weighted by what each adds and taken over inverse squares, is 275 cm⁻¹.", "The lowest optical vibration's kinetic energy is 89% Li and 11% Cr, and the highest one's 50% Cr, 30% Li and 21% S.", "The structure's symmetry forbids piezoelectricity.", "For comparison, the crystal was relaxed again and calculated wholly in PBEsol, with a U of 2.8 eV on Cr. Its volume there is 1.7% smaller. Its gap on the k-mesh is then 1.33 eV. That gives a mean electronic permittivity of 8.72 and a static one of 13.6, with the lowest vibration at 201 cm⁻¹. That relaxation, and any run in PBEsol with phonons or Berry phases, count in this record's times, but not in its values.", "A separate calculation in HSE06, on the structure that is given, and free to go on to a finer k-mesh, gave a mean electronic permittivity of 7.01.", "The remaining notes are on the crystal's structure and ground state.", "In its magnetic order, a distortion strains the crystal by up to 0.5% and shifts atoms by up to 0.03 Å, which is averaged out in the structure that is given.", "Without a U, the gap in r²SCAN of a compound with moments on an open d shell can be several times too narrow."]}, "run_times": {"this_property": ["r²SCAN finite-difference Γ-point phonons with their ground state (16 atoms, 72 k-points, spin-polarised): 2.6 min on 16 vCPUs (AMD EPYC).", "r²SCAN single point with Berry-phase polarisation, 17 runs (16 atoms, 144 k-points, spin-polarised): 9 to 26 s each on 16 vCPUs, summing to 5.0 min.", "HSE06 single point (16 atoms, 20 k-points, spin-polarised): 19 s on 16 vCPUs (AMD EPYC).", "HSE06 DFPT permittivity and Born charges with their ground state (16 atoms, 20 k-points, spin-polarised): 15 min on 32 vCPUs (AMD EPYC).", "PBEsol+U single point (16 atoms, 48 k-points, spin-polarised): 12 s on 4 vCPUs (AMD EPYC).", "PBEsol+U single point (16 atoms, 180 k-points, spin-polarised): 11 s on 16 vCPUs (AMD EPYC).", "PBEsol+U single point (16 atoms, 144 k-points, spin-polarised): 8 s on 16 vCPUs (AMD EPYC).", "PBEsol+U single point with band energies, 3 runs (16 atoms, 144 k-points, spin-polarised): from 9 s (bands at 24 k-points) to 11 s (bands at 44 k-points) on 16 vCPUs (AMD EPYC), summing to 31 s.", "PBEsol+U DFPT permittivity and Born charges with their ground state (16 atoms, 20 k-points, spin-polarised): 39 s on 16 vCPUs (AMD EPYC).", "PBEsol+U DFPT permittivity and Born charges with their ground state (16 atoms, 72 k-points, further k-points of its own for the field's response, spin-polarised): 53 s on 16 vCPUs (AMD EPYC).", "PBEsol+U relaxation (16 atoms, 48 k-points, spin-polarised, 6 steps): 11 s on 16 vCPUs (AMD EPYC).", "PBEsol+U single point with band energies, 3 runs (16 atoms, 180 k-points, spin-polarised): from 11 s (bands at 9 k-points) to 16 s (bands at 99 k-points) on 16 vCPUs (AMD EPYC), summing to 41 s.", "PBEsol+U DFPT Γ-point phonons, permittivity and Born charges with their ground state (16 atoms, 72 k-points, further k-points of its own for the field's response, spin-polarised): 74 s on 16 vCPUs (AMD EPYC).", "Together these used 11 vCPU-hours."]}}